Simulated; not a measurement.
{"step": "H2* → 2 H*", "face": "η₂-CuAl(001)", "about": "Part of a network of reactions for the thermal atomic layer deposition of CuAl on itself. The slab was cut from the crystal at rev-vdW-DF2's lattice (a = 12.064, b = 4.085, c = 6.914 Å), and is 11.3 Å thick, with its lowest 70% of atoms held and Al and Cu outermost. That cell is monoclinic, with β = 124.9°. In rev-vdW-DF2 it had the lowest surface energy of 43 endings of 6 low-index faces that aren't polar, each in its smallest cell, at chemical potentials midway between those of the film's equilibria with its two neighbouring solids. In rev-vdW-DF2's tests of this slab with Cl, CO and an adatom, a finer k-mesh than the energies' moved an energy of adsorption by up to 0.02 eV (1.6%), a wider cell (where the site was the same) by 0.01 eV (1.1%), and more held layers by 0.05 eV (3.6%), where the percentages are of those energies' mean size. The film is taken to be this form of the crystal, though it may grow in another, or be amorphous.", "method": "Plane-wave PAW DFT in our DFT code. rev-vdW-DF2 made the structures and vibrations, from starts that learned potentials proposed, and r²SCAN+rVV10, optB88-vdW and RPBE are single points on those structures. optB88-vdW is close kin to rev-vdW-DF2, so their agreement shows little, and RPBE has no dispersion, so it binds large fragments too weakly. A star marks what is adsorbed. Each fragment is alone in its cell on a clean face, where a film that grows is crowded and rough. Energies are electronic, with no zero-point energy unless they say so. The slab is Al60Cu55, with its lowest 80 atoms held, in a cell of 1.23 nm² by 27.5 Å, with a dipole correction. Its k-mesh is 2×2 shifted for structures and 3×3 shifted for energies, which are extrapolated from a Gaussian smearing of 0.2 eV. Each energy had a search for lower electronic states. rev-vdW-DF2's also tested for a magnet, and the other methods have spin only where it found one. Wavenumbers are with the slab held still, so by the reduced mass the stretch of a bond to one of its atoms is too low, by up to about half where that atom is much the lighter. Reactants and products are each at their lowest found, and apart, from runs that aren't among those timed here. For a metal complex that any cycle doses, a whole silane, H2, O2, O3 and N2O, that is only among the forms in which it lands from the gas. Free molecules and solids were relaxed in rev-vdW-DF2 too, in cells and meshes of their own, and each method has one cutoff for them and the slab. Atoms count as bonded within 1.22 times the sum of their covalent radii plus 0.1 Å, and hollows of different stacking aren't told apart.", "search": "The learned potential PET-MAD began 18 scans and 40 guesses with the bonds half made, and refined the lowest, which it also tried at 24 other places. Another learned potential climbed from 32 copies of the lowest tops. DFT tried 3 of the lowest paths, and a lower one may exist. Moves between sites and conformers are taken to be faster than the step. One calculator jumped between all these structures, which is the likely cause of any warning on its trajectory's energy.", "known_errors": ["Against 15 barriers of small molecules on Ru, Rh, Ir and NiAl, derived from measurements (three are those of functionals that match molecular beams, one of them RPBE), the mean absolute error was 0.41 eV (46% of the mean size) in rev-vdW-DF2, 0.50 (55%) in r²SCAN+rVV10, 0.35 (39%) in optB88-vdW and 0.16 (18%) in RPBE. On average rev-vdW-DF2 put the 7 from the gas 0.56 eV (77%) too low, the 5 splittings on the surface 0.29 eV (31%) too low and the 3 recombinations 0.28 eV (22%) too high. In rev-vdW-DF2, 29 differences between them of over 0.2 eV (0.87 on average) were 58% off, and 86% had the right sign. So rev-vdW-DF2 missed our pass mark (0.2 eV and 25%, with differences under 50% off and 85% right in sign). RPBE met it. Trends between faces are barely tested. No measured case had a halogen, a precursor or a large ligand, or was on Mo or a silicide.", "A random 162 steps were searched again on PET-MAD alone, about three times as hard and from another seed. In rev-vdW-DF2 its top was over 0.1 eV lower (about 14% of a typical barrier) in 24, and that much higher in 11. Only 10 of the lower ones were converged saddles that lead to the products, and those were at most 0.5 eV lower.", "As a test of the program alone, VASP made r²SCAN+rVV10 single points on the same structures for 1099 steps of smaller fragments without spin. Its barriers differed from our DFT code's by a mean 0.004 eV (0.6% of their mean size), and by at most 0.03."], "outcome": "The top is a saddle that was converged on DFT's forces, with a negative curvature along its mode. DFT relaxations from its two sides gave the structures before and after it. Those could stop at 0.05 eV/Å, so either may be a shelf and no true minimum.", "top_above_the_reactants_eV": {"rev-vdW-DF2": 0.49, "r²SCAN+rVV10": 0.64, "optB88-vdW": 0.47, "RPBE": 0.63, "range": "0.17 eV, 30% of their mean size (0.17 eV without RPBE)"}, "top_above_the_free_molecule_eV": {"rev-vdW-DF2": 0.44, "r²SCAN+rVV10": 0.59, "optB88-vdW": 0.4, "RPBE": 0.64, "range": "0.24 eV, 46% of their mean size (0.19 eV without RPBE)", "signs": "agree"}, "reaction_energy_eV": {"rev-vdW-DF2": -0.36, "r²SCAN+rVV10": -0.34, "optB88-vdW": -0.46, "RPBE": -0.26, "range": "0.20 eV, 56% of their mean size (0.12 eV without RPBE)", "signs": "agree"}, "rates": {"about": "By transition-state theory, at kT/h over the highest in free energy of the top and the two sides, with no tunnelling, diffusion or count of equivalent paths. Where two fragments meet, a constant is per site, and is to be multiplied by both coverages. The adsorbate's atoms vibrate harmonically on a rigid slab, with imaginary modes and those under 50 cm⁻¹ raised to that, which understates the entropy of what is loosely bound.", "°C": [200, 300, 400], "forward": {"rev-vdW-DF2_zero_point_change_to_the_top_eV": -0.06, "rev-vdW-DF2_prefactor_over_the_top_at_300_°C_per_s": "4.7e+10", "log10_rate_constant_per_s": {"rev-vdW-DF2": [6.2, 6.9, 7.3], "r²SCAN+rVV10": [4.6, 5.6, 6.2], "optB88-vdW": [6.5, 7.1, 7.5], "RPBE": [4.7, 5.7, 6.3], "range": [1.9, 1.5, 1.3], "range_without_RPBE": [1.9, 1.5, 1.3]}}, "backward": {"rev-vdW-DF2_zero_point_change_to_the_top_eV": -0.08, "rev-vdW-DF2_prefactor_over_the_top_at_300_°C_per_s": "7.2e+12", "log10_rate_constant_per_s": {"rev-vdW-DF2": [4.6, 6.1, 7.1], "r²SCAN+rVV10": [3.3, 5.0, 6.2], "optB88-vdW": [3.8, 5.4, 6.6], "RPBE": [4.3, 5.8, 6.9], "range": [1.3, 1.1, 0.9], "range_without_RPBE": [1.3, 1.1, 0.9]}}, "from_the_gas": {"about": "Of an ideal gas that is trapped at every collision, and then either leaves or takes this step, on 15 sites a nm².", "collisions_per_site_and_s_at_10_Pa": [57000.0, 52000.0, 48000.0], "log10_chance_per_collision": {"rev-vdW-DF2": [-5.8, -5.1, -4.6], "r²SCAN+rVV10": [-7.4, -6.4, -5.7], "optB88-vdW": [-5.4, -4.8, -4.3], "RPBE": [-8.0, -6.9, -6.1], "range": [2.6, 2.1, 1.8], "range_without_RPBE": [2.0, 1.6, 1.4]}}}, "in_rev-vdW-DF2": {"apart": {"H2*": "no bond to the slab", "H*": "H to 1 Al"}, "along_the_path": {"before": {"eV_against_the_top_on_the_structures_mesh": -0.49, "parting_H1–H2_Å": 0.76, "bonded": "no bond to the slab"}, "top": {"eV_against_the_top_on_the_structures_mesh": 0.0, "parting_H1–H2_Å": 0.97, "bonded": "H to 1 Al (×2)"}, "after": {"eV_against_the_top_on_the_structures_mesh": -0.74, "parting_H1–H2_Å": 2.9, "bonded": "H to 1 Al (×2)"}}, "at_the_top": {"bonds_to_the_slab_Å": {"H1–Al(s)": [1.9], "H2–Al(s)": [1.87]}, "own_bonds_Å": {"H1–H2": 0.97}, "bader_charge_e": -0.63, "bader_charges_e": {"H1": -0.29, "H2": -0.34}, "work_function_eV": {"clean": 4.09, "with_it": 4.27}, "largest_move_of_a_slab_atom_Å": 0.42, "wavenumbers_cm-1": "569i 359 485 781 1112 1189", "structure_Å": "H1 0.00 0.00 1.56; H2 0.91 0.34 1.60; Al(s) -1.25 -0.59 0.26; Al(s) 1.97 0.92 0.17"}}, "run_times": ["a search for a fragment's poses with the learned potential PET-MAD (117 atoms): 238 s on 16 vCPUs (AMD EPYC).", "a search for a step's saddles with the learned potential PET-MAD (117 atoms): 1,062 s on 16 vCPUs (Intel Xeon).", "rev-vdW-DF2 search for a saddle and its ends in our DFT code, with the learned potential PET-MAD choosing the steps (117 atoms): 933 s on 16 vCPUs (AMD EPYC).", "rev-vdW-DF2 relaxation of a slab in our DFT code (115 atoms): 109 s on 16 vCPUs (Intel Xeon).", "rev-vdW-DF2 single point on a slab in our DFT code, with a search for lower electronic states, 3 runs (115 to 117 atoms): 61 to 696 s each on 16 vCPUs (Intel Xeon).", "r²SCAN+rVV10 single point on a slab in our DFT code, with a search for lower electronic states, 2 runs (115 to 117 atoms): 171 to 214 s each on 16 vCPUs (AMD EPYC).", "optB88-vdW single point on a slab in our DFT code, with a search for lower electronic states, 2 runs (115 to 117 atoms): 54 to 266 s each on 16 vCPUs (AMD EPYC, Intel Xeon).", "RPBE single point on a slab in our DFT code, with a search for lower electronic states, 2 runs (115 to 117 atoms): 43 to 89 s each on 16 vCPUs (AMD EPYC, Intel Xeon).", "searches for saddles and their ends with a learned potential, and not DFT (117 atoms): 9 s on one shared H100.", "rev-vdW-DF2 force constants of an adsorbate by finite differences in our DFT code (117 atoms): 315 s on 16 vCPUs (AMD EPYC)."]}